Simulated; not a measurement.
{"formula": "Sr2CaTaO6", "space_group": "P2_1/c", "property": "electric field gradients and quadrupole couplings", "method": {"name": "r²SCAN", "program": "dft", "known_error": "In our tests on 74 crystals, none a known magnet or with a U, 83 quadrupole couplings lay typically 10% from the measured ones, but small ones can be far off, and in four salts with nearly degenerate d orbitals Fe's Mössbauer splittings were mostly 1.6 to 3 times too large."}, "notes": ["The gradients are for atoms at rest. Vzz is the tensor's principal value of largest size. A coupling is the size of eQVzz/h, for the isotope's tabulated quadrupole moment Q (Stone, IAEA, INDC(NDS)-0833, 2021). A site's number counts its element's sites in the structure's order.", "Spin–orbit coupling is left out, which can move the gradients at and beside Ta. In our tests it moved some heavy elements' by next to nothing, and Bi's in Bi₂Se₃ by over half.", "The gradients are those of the magnetic state, whose order, uneven filling of the orbitals or slight distortion can give a site a gradient or an asymmetry that the structure's symmetry forbids. Where it makes a site's atoms differ, the largest is given. An NQR line leaves out the hyperfine field of that order, which would split it.", "The remaining notes are on the crystal's structure and ground state.", "r²SCAN can give a metal moments that are too large, or that the real one lacks, and can choose the wrong order."], "caution": "Some of these results are doubtful; see the notes after them.", "structure": {"cell": {"a": 5.807, "b": 5.98, "c": 10.072, "beta": 124.85}, "sites": [["Sr", "4e", 0.2315, 0.0479, 0.7459], ["Ca", "2a", 0, 0, 0], ["Ta", "2d", 0.5, 0, 0.5], ["O", "4e", 0.1834, 0.1902, 0.4568], ["O", "4e", 0.2594, 0.7308, 0.4461], ["O", "4e", 0.3623, 0.0336, 0.2696]], "relaxed_in": "r²SCAN", "starting_structure": "a calculated one from the Alexandria database"}, "values": {"sites": {"Sr": {"Vzz_1e21_V_per_m2": -3.96, "asymmetry": 0.16, "isotope": "87Sr", "quadrupole_coupling_size_MHz": 29.2, "highest_NQR_line_MHz": 4.86}, "Ca": {"Vzz_1e21_V_per_m2": -1.28, "asymmetry": 0.66, "isotope": "43Ca", "quadrupole_coupling_size_MHz": 1.27, "highest_NQR_line_MHz": 0.259}, "Ta": {"Vzz_1e21_V_per_m2": -4.51, "asymmetry": 0.99, "isotope": "181Ta", "quadrupole_coupling_size_MHz": 346, "highest_NQR_line_MHz": 66.2}, "O1": {"Vzz_1e21_V_per_m2": -1.52, "asymmetry": 0.44, "Vzz_axis": "towards a neighbouring Ta", "isotope": "17O", "quadrupole_coupling_size_MHz": 0.942, "highest_NQR_line_MHz": 0.273}, "O2": {"Vzz_1e21_V_per_m2": 4.99, "asymmetry": 0.25, "Vzz_axis": "at 89° to its shortest bond (to Ta)", "isotope": "17O", "quadrupole_coupling_size_MHz": 3.09, "highest_NQR_line_MHz": 0.916}, "O3": {"Vzz_1e21_V_per_m2": 5.35, "asymmetry": 0.1, "Vzz_axis": "at 88° to its shortest bond (to Ta)", "isotope": "17O", "quadrupole_coupling_size_MHz": 3.31, "highest_NQR_line_MHz": 0.992}}}, "ground_state": {"method": "r²SCAN", "program": "dft", "energy_above_hull_meV_per_atom": 89, "magnetic_order": "ferromagnetic", "kind_of_order_is_decided_in_this_method": false}, "notes_on_the_results": {"notes": ["By Löwdin's projections, O1's p orbital along the axis of Vzz holds 1.67 electrons, and the two across it 1.65 each on average; O2's p orbital along the axis of Vzz holds 1.55 electrons, and the two across it 1.68 each on average; O3's p orbital along the axis of Vzz holds 1.55 electrons, and the two across it 1.68 each on average. These counts move charge from anions to cations, so they compare only between sites with like neighbours, and to about 0.03 electron. In our tests an imbalance of under 0.2 electron followed the gradient poorly.", "At Sr, Ca and Ta, a coarser mesh of k-points may change the gradient by up to a quarter, or by 0.04 × 10²¹ V/m² where it is small.", "Where the asymmetry is near 1, Vzz's sign and axis say little.", "The remaining notes are on the crystal's structure and ground state.", "The magnetic order is undecided, since the lowest states are too close to rank with confidence.", "The crystal's carriers and moments are those of holes in its anions' p bands. A functional without exact exchange spreads such holes too far, and so can a hybrid on the same symmetric structure. A real crystal would probably trap them, on single anions or in bonds between two, and not be a magnetic metal."]}, "run_times": {"this_property": ["r²SCAN single point with electric field gradients, 2 runs (20 atoms, spin-polarised): 68 s (300 k-points) and 2.1 min (672 k-points) on 16 vCPUs (AMD EPYC).", "r²SCAN single point (20 atoms, 336 k-points, spin-polarised): 88 s on 16 vCPUs (AMD EPYC).", "Together these used 76 vCPU-minutes."]}}